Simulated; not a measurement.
{"formula": "RbAu(SO4)2", "space_group": "P-1", "property": "Mössbauer parameters", "of": {"nucleus": "197Au"}, "method": {"name": "r²SCAN", "program": "dft", "known_error": "Those of linear gold(I) were 11 to 38% too small, and those of square-planar gold(III) up to 1.9 mm/s off, most of all where the measured one is near zero."}, "notes": ["Spin–orbit coupling is left out, which can move the gradients at and beside Au. In our tests it moved some heavy elements' by next to nothing, and Bi's in Bi₂Se₃ by over half.", "The remaining notes are on the crystal's structure and ground state.", "In our tests on compounds of Rh, Ir, Pd, Pt or Au with oxygen or a halogen, the gap in r²SCAN was typically 30 to 50% narrower than HSE06's, which may itself be too wide."], "structure": {"cell": {"a": 4.221, "b": 5.041, "c": 8.89, "alpha": 78.09, "beta": 89.04, "gamma": 74.19}, "sites": [["Rb", "1a", 0, 0, 0], ["Au", "1g", 0, 0.5, 0.5], ["S", "2i", 0.456, 0.614, 0.7363], ["O", "2i", 0.2162, 0.7369, 0.5951], ["O", "2i", 0.2474, 0.6015, 0.313], ["O", "2i", 0.3226, 0.4498, 0.8604], ["O", "2i", 0.4558, 0.1469, 0.2309]], "relaxed_in": "r²SCAN", "starting_structure": "a measured one from the Crystallography Open Database"}, "values": {"sites": {"Au": {"isomer_shift_mm_per_s": null, "quadrupole_splitting_mm_per_s": 0.84, "Vzz_1e21_V_per_m2": 7.7, "asymmetry": 0.38, "Vzz_axis": "at 85° to its shortest bond (to O)"}}}, "ground_state": {"method": "r²SCAN", "program": "dft", "energy_above_hull_meV_per_atom": 0, "magnetic_order": "none"}, "notes_on_the_results": {"notes": ["The parameters are for atoms at rest. Velocities are for the γ ray of 77.3 keV. The splitting has the sign of eQVzz, for the ground level's tabulated quadrupole moment Q of +547 mb (Stone, IAEA, INDC(NDS)-0833, 2021).", "At Au the isomer shift comes out as −0.10 mm/s.", "By Löwdin's projections in the DFT code, Au's d orbitals hold 9.00 electrons, and dxy + dx²−y² − (dxz + dyz)/2 − dz² is −0.72, with z along the axis of Vzz. These counts move charge from anions to cations, so they compare only between sites with like neighbours, and to about 0.03 electron. A positive imbalance makes Vzz more positive, but uneven p orbitals, which aren't counted, often outweigh it.", "The isomer shift is against a source in Pt, from the density at the nucleus by a straight line that is fitted to the measured shifts of 12 sites. It misses those by nearly a fifth of their range, so the shift isn't given as a value."]}, "run_times": {"this_property": ["r²SCAN single point with electric field gradients (12 atoms, 240 k-points): 64 s on 4 vCPUs (Intel Xeon).", "r²SCAN single point (12 atoms, 240 k-points): 8 s on 16 vCPUs (AMD EPYC).", "Together these used 6.4 vCPU-minutes."]}}